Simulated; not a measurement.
{"formula": "La3Ir2Ga4", "space_group": "C2/m", "property": "plasma frequency and Fermi velocity", "method": {"name": "r²SCAN", "program": "The DFT code and BoltzTraP2 26.3.1", "known_error": "In our tests on 28 metals, its plasma frequencies missed the measured ones by 13% in the median and were mostly too high, most of all in the magnets Fe and FeSn, at 1.7 and 2.6 times the measured."}, "notes": ["BoltzTraP2 interpolated the bands from 757 irreducible k-points. The sums over the Fermi surface are at 300 K, without spin–orbit coupling. The plasma frequency is Drude's, unscreened. All electrons are taken to have one mean free path λ, which isn't calculated. Correlations that make electrons heavier are left out."], "structure": {"cell": {"a": 10.766, "b": 4.572, "c": 8.424, "beta": 103.03}, "sites": [["La", "2a", 0, 0, 0], ["La", "4i", 0.3877, 0, 0.2997], ["Ir", "4i", 0.3118, 0, 0.6316], ["Ga", "4i", 0.1075, 0, 0.4113], ["Ga", "4i", 0.2819, 0, 0.9159]], "relaxed_in": "r²SCAN", "starting_structure": "a calculated one from the Alexandria database"}, "values": {"plasma_frequency_eV": 2.55, "rms_fermi_velocity_1e5_m_per_s": 2.83, "resistivity_times_mean_free_path_1e-16_ohm_m2": 23.3, "lowest_plasma_frequency_eV": 2.24, "highest_plasma_frequency_eV": 2.85, "resistivity_times_mean_free_path_along_best_axis_1e-16_ohm_m2": 20.0, "resistivity_times_mean_free_path_along_worst_axis_1e-16_ohm_m2": 28.6}, "ground_state": {"method": "r²SCAN", "program": "dft", "energy_above_hull_meV_per_atom": 75, "magnetic_order": "none"}, "notes_on_the_results": {"notes": ["The plasma frequency is 2.85 eV at 10° from [10−1], 2.51 at 23° from the normal to the ab plane and 2.24 along b, with a root mean square of 2.55. On their own k-mesh, these sums have 0.70 states per eV and atom at the Fermi level.", "The resistivity times λ is 20.0 × 10⁻¹⁶ Ω m² at 5° from [10−1], 22.7 at 19° from [101] and 28.6 along b, with a harmonic mean of 23.3."]}, "run_times": {"this_property": ["r²SCAN single point with band energies, 5 runs (9 atoms, 240 k-points): from 16 s (bands at 757 k-points) to 39 s (bands at 320 k-points) on 16 vCPUs, summing to 2.2 min.", "BoltzTraP2, band interpolation and Boltzmann transport, 3 runs (9 atoms, 5 bands): from 3 s (113 irreducible k-points) to 4 s (757 irreducible k-points) on 4 vCPUs (Intel Xeon), summing to 10 s.", "Together these used 35 vCPU-minutes."]}}